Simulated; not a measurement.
{"formula": "C8H20N2O9", "space_group": "C2/c", "property": "electric field gradients and quadrupole couplings", "method": {"name": "r²SCAN+rVV10", "program": "dft", "known_error": "In our tests on 74 crystals, 83 quadrupole couplings of various elements lay typically 10% from the measured ones, and within 25% four times in five, though small ones can be far off."}, "notes": ["The gradients are for atoms at rest. Vzz is the tensor's principal value of largest size. A coupling is the size of eQVzz/h, for the isotope's tabulated quadrupole moment Q (Stone, IAEA, INDC(NDS)-0833, 2021). A site's number counts its element's sites in the structure's order.", "Our tests had no ²H, and no ¹⁴N in a molecule. Where water or a CH₃, NH₃ or NH₄ group turns, a measured coupling is an average, and can be far smaller.", "The remaining notes are on the crystal's structure and ground state.", "In a crystal of molecules, the gap in r²SCAN+rVV10 was typically 35 to 45% narrower than by G₀W₀ in our tests."], "caution": "Some of these results are doubtful; see the notes after them.", "values": {"sites": {"C1": {"Vzz_1e21_V_per_m2": 3.64, "asymmetry": 0.22}, "C2": {"Vzz_1e21_V_per_m2": 3.59, "asymmetry": 0.75}, "C3": {"Vzz_1e21_V_per_m2": 3.58, "asymmetry": 0.23}, "C4": {"Vzz_1e21_V_per_m2": 0.8, "asymmetry": 0.18}, "H1": {"Vzz_1e21_V_per_m2": 3.36, "asymmetry": 0.13, "isotope": "2H", "quadrupole_coupling_size_MHz": 0.232, "highest_NQR_line_MHz": 0.182}, "H2": {"Vzz_1e21_V_per_m2": 2.33, "asymmetry": 0.06, "isotope": "2H", "quadrupole_coupling_size_MHz": 0.161, "highest_NQR_line_MHz": 0.123}, "H3": {"Vzz_1e21_V_per_m2": 1.97, "asymmetry": 0.15, "isotope": "2H", "quadrupole_coupling_size_MHz": 0.136, "highest_NQR_line_MHz": 0.107}, "H4": {"Vzz_1e21_V_per_m2": 2.69, "asymmetry": 0.05, "isotope": "2H", "quadrupole_coupling_size_MHz": 0.186, "highest_NQR_line_MHz": 0.141}, "H5": {"Vzz_1e21_V_per_m2": 2.7, "asymmetry": 0.05, "isotope": "2H", "quadrupole_coupling_size_MHz": 0.186, "highest_NQR_line_MHz": 0.142}, "H6": {"Vzz_1e21_V_per_m2": 2.72, "asymmetry": 0.06, "isotope": "2H", "quadrupole_coupling_size_MHz": 0.188, "highest_NQR_line_MHz": 0.144}, "H7": {"Vzz_1e21_V_per_m2": 2.71, "asymmetry": 0.05, "isotope": "2H", "quadrupole_coupling_size_MHz": 0.187, "highest_NQR_line_MHz": 0.143}, "H8": {"Vzz_1e21_V_per_m2": 2.78, "asymmetry": 0.03, "isotope": "2H", "quadrupole_coupling_size_MHz": 0.192, "highest_NQR_line_MHz": 0.145}, "H9": {"Vzz_1e21_V_per_m2": 2.79, "asymmetry": 0.04, "isotope": "2H", "quadrupole_coupling_size_MHz": 0.193, "highest_NQR_line_MHz": 0.146}, "H10": {"Vzz_1e21_V_per_m2": 2.82, "asymmetry": 0.03, "isotope": "2H", "quadrupole_coupling_size_MHz": 0.195, "highest_NQR_line_MHz": 0.148}, "O1": {"Vzz_1e21_V_per_m2": -12.2, "asymmetry": 0.85, "isotope": "17O", "quadrupole_coupling_size_MHz": 7.56, "highest_NQR_line_MHz": 2.05}, "O2": {"Vzz_1e21_V_per_m2": -13.3, "asymmetry": 0.41, "isotope": "17O", "quadrupole_coupling_size_MHz": 8.24, "highest_NQR_line_MHz": 2.4}, "O3": {"Vzz_1e21_V_per_m2": 12.0, "asymmetry": 0.1, "isotope": "17O", "quadrupole_coupling_size_MHz": 7.42, "highest_NQR_line_MHz": 2.22}, "O4": {"Vzz_1e21_V_per_m2": -11.5, "asymmetry": 0.64, "isotope": "17O", "quadrupole_coupling_size_MHz": 7.11, "highest_NQR_line_MHz": 2.0}, "O5": {"Vzz_1e21_V_per_m2": -15.2, "asymmetry": 0.06, "isotope": "17O", "quadrupole_coupling_size_MHz": 9.39, "highest_NQR_line_MHz": 2.82}, "N": {"Vzz_1e21_V_per_m2": 2.51, "asymmetry": 0.34, "Vzz_axis": "towards a neighbouring C", "isotope": "14N", "quadrupole_coupling_size_MHz": 1.24, "highest_NQR_line_MHz": 1.04}}}, "structure": {"cell": {"a": 17.53, "b": 5.638, "c": 14.059, "beta": 102.13}, "sites": [["C", "8f", 0.08, 0.0141, 0.0838], ["C", "8f", 0.0862, 0.2369, 0.5416], ["C", "8f", 0.179, 0.3281, 0.8478], ["C", "8f", 0.2282, 0.1064, 0.8709], ["H", "8f", 0.0286, 0.263, 0.2144], ["H", "8f", 0.0604, 0.4197, 0.8165], ["H", "8f", 0.0762, 0.4319, 0.0697], ["H", "8f", 0.0807, 0.1537, 0.7755], ["H", "8f", 0.0837, 0.1931, 0.8963], ["H", "8f", 0.1871, 0.4119, 0.7806], ["H", "8f", 0.1916, 0.4586, 0.9061], ["H", "8f", 0.213, -0.0235, 0.8123], ["H", "8f", 0.2184, 0.0233, 0.9375], ["H", "8f", 0.2101, 0.3499, 0.1194], ["O", "4e", 0, 0.3687, 0.25], ["O", "8f", 0.0764, 0.0338, 0.1711], ["O", "8f", 0.0744, 0.4052, 0.6016], ["O", "8f", 0.0795, 0.1826, 0.0249], ["O", "8f", 0.1007, 0.2664, 0.4617], ["N", "8f", 0.0948, 0.2685, 0.8337]], "relaxed_in": "r²SCAN+rVV10", "starting_structure": "a measured one from the Crystallography Open Database"}, "ground_state": {"method": "r²SCAN+rVV10", "program": "dft", "energy_above_hull_meV_per_atom": 104, "magnetic_order": "none"}, "notes_on_the_results": {"notes": ["By Löwdin's projections, N's p orbital along the axis of Vzz holds 1.27 electrons, and the two across it 1.42 each on average. These counts move charge from anions to cations, so they compare only between sites with like neighbours, and to about 0.03 electron. In our tests an imbalance of under 0.2 electron followed the gradient poorly.", "Where the asymmetry is near 1, Vzz's sign and axis say little."]}, "run_times": {"this_property": ["r²SCAN+rVV10 single point with electric field gradients (78 atoms, 81 k-points): 23 s on 16 vCPUs (AMD EPYC).", "r²SCAN+rVV10 single point (78 atoms, 81 k-points): 42 s on 16 vCPUs (AMD EPYC).", "Together these used 17 vCPU-minutes."]}}